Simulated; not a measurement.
{"material": "amorphous Si₆₇B₁₉Al₁₄ oxide", "nominal_atomic_percent": {"Al": 4.94, "B": 6.7, "O": 64.73, "Si": 23.63}, "how_its_cells_were_made": "The learned potential PET-MAD-S 1.6 cooled 6 melts of about 102 atoms (starting temperature 4100 to 4500 K) at 110 to 120 K/ps, with its pressure corrected to DFT's, to 45% of their starting temperature, and then to 300 K in a few ps. VASP, in r²SCAN+rVV10 without spin, then relaxed each glass's atoms and volume at 0 K. Springs kept the hot anions from pairing. So fast a quench leaves more disorder than a real glass has, and the composition may really crystallise or unmix.", "caution": "Some of these results are doubtful; see the notes after them.", "cell": "Number 2 of 6. One cell's values scatter about the glass's.", "atoms_in_the_cell": {"Al": 5, "B": 7, "O": 66, "Si": 24}, "structure": {"method": "A learned potential's quench, last relaxed in r²SCAN+rVV10 by our DFT code.", "cubic_cell_side_angstrom": 11.424, "positions_angstrom": {"Al": [[2.72, 0.8, 8.73], [9.76, 0.84, 3.96], [7.1, 8.44, 2.2], [8.65, 0.51, 11.05], [4.59, 9.03, 0.59]], "B": [[7.09, 1.83, 6.93], [11.06, 0.9, 0.28], [1.61, 4.17, 3.49], [10.1, 5.45, 5.21], [5.91, 0.07, 0.13], [5.47, 6.2, 6.28], [2.92, 7.9, 7.73]], "O": [[2.54, 7.66, 6.43], [4.54, 2.86, 4.56], [2.09, 7.69, 3.87], [1.05, 4.74, 2.39], [1.16, 7.26, 1.52], [8.11, 2.74, 6.67], [6.26, 1.43, 5.91], [1.24, 8.79, 10.6], [1.42, 9.79, 2.44], [3.56, 8.4, 1.77], [4.33, 0.75, 8.1], [11.35, 0.25, 3.74], [10.22, 11.4, 0.47], [10.49, 11.16, 7.05], [10.77, 9.11, 3.77], [10.96, 1.57, 8.8], [9.8, 2.59, 4.62], [11.34, 6.72, 9.44], [1.17, 5.25, 11.24], [8.66, 7.78, 1.98], [10.76, 9.26, 8.92], [5.25, 10.63, 0.88], [8.5, 9.57, 7.63], [5.7, 7.49, 5.97], [10.78, 4.1, 9.76], [0.97, 3.04, 4.0], [6.24, 8.14, 0.6], [3.97, 9.2, 4.89], [6.11, 1.07, 3.23], [5.84, 5.77, 7.53], [6.92, 1.38, 8.19], [3.72, 7.01, 8.39], [0.14, 2.1, 6.38], [8.12, 6.43, 11.28], [10.34, 6.66, 4.69], [2.4, 2.5, 8.97], [7.32, 8.22, 9.56], [10.56, 8.59, 6.38], [10.16, 8.16, 11.26], [11.13, 4.64, 5.6], [4.11, 4.51, 9.03], [2.72, 4.63, 4.1], [8.76, 1.14, 2.57], [10.4, 5.88, 1.17], [5.7, 0.65, 10.37], [6.14, 10.29, 8.5], [3.91, 8.92, 10.47], [1.58, 0.29, 7.55], [5.67, 6.29, 10.15], [0.18, 1.98, 11.29], [7.18, 0.51, 0.76], [8.24, 10.64, 10.05], [7.18, 3.19, 4.23], [5.96, 8.1, 3.41], [2.46, 11.1, 10.04], [8.67, 11.33, 4.94], [6.35, 9.95, 5.25], [3.07, 3.82, 6.66], [2.46, 9.03, 8.32], [7.49, 10.22, 2.86], [1.48, 9.9, 5.09], [8.82, 4.95, 5.28], [4.86, 5.35, 5.39], [9.11, 2.1, 10.55], [1.57, 4.92, 8.56], [8.48, 8.6, 4.75]], "Si": [[0.57, 10.19, 3.76], [8.42, 3.4, 5.23], [2.8, 3.87, 8.3], [6.83, 7.24, 10.72], [0.61, 5.78, 1.25], [10.05, 8.23, 4.89], [5.46, 8.63, 4.84], [0.14, 0.88, 7.46], [4.84, 5.92, 8.8], [11.34, 3.09, 5.2], [10.55, 2.54, 10.0], [7.57, 9.69, 8.94], [11.25, 8.23, 10.06], [0.53, 5.25, 9.74], [2.49, 8.62, 5.14], [2.09, 8.28, 2.34], [5.96, 2.12, 4.48], [7.8, 10.05, 4.6], [7.35, 0.42, 2.42], [3.78, 4.15, 5.24], [10.11, 9.66, 7.51], [9.36, 7.06, 0.73], [5.7, 0.41, 8.74], [2.54, 9.51, 9.89]]}}, "density": {"method": "The volume that VASP's r²SCAN+rVV10 gave after the learned potential's quench.", "known_error": "It was 4% from the measured density (root mean square) in 45 oxide glasses and dense films.", "g_per_cm3": 2.16}, "thermal_conductivity": {"method": "Calculated by the harmonic theory of Allen and Feldman, in r²SCAN+rVV10 without spin, by our plane-wave PAW DFT code. That relaxed the cell's atoms again at its volume, to 0.003 eV/Å, and found its force constants by perturbation theory, at 500 eV and Γ. They were interpolated to 4×4×4 wavevectors, with the long-ranged forces of the Born charges. A mode's diffusivity sums its couplings to the others by the heat flux, and we gave that sum's delta function a Gaussian's standard deviation of 1.5 meV, which is four spacings of the lower half of the modes. The modes have Bose–Einstein statistics, and the structure is frozen at every temperature. Anharmonicity, the long free paths of sound waves, any electrons' heat and a film's interfaces are left out.", "known_error": "It usually reads low, and it failed its check on films. For about 55 bulk oxide glasses at room temperature, it gave a median 0.8 of the measured value, and 0.65 to 1.1 for eight in ten. About a quarter of those were measured as diffusivities, which we multiplied by our own heat capacities. For 19 oxide and nitride films the median was 0.8 too, but that range was 0.5 to 1.6, and it predicted the changes between one laboratory's films no better than assuming none. In–Zn and In–Ga–Zn oxides read 0.45 to 0.75, and no oxide of Hf or Zr could be checked. Other temperatures are nearly unchecked, and the cold values can be much lower still, as Si₃N₄'s was at 100 K.", "at_300_k_w_per_m_k": 0.789, "along_x_y_and_z_at_300_k_w_per_m_k": [0.858, 0.754, 0.756], "by_temperature_w_per_m_k": {"100 K": 0.386, "150 K": 0.538, "200 K": 0.647, "250 K": 0.728, "300 K": 0.789, "400 K": 0.875, "500 K": 0.93, "600 K": 0.966}}, "dielectric_response": {"method": "Perturbation theory in r²SCAN+rVV10 by our DFT code, on a shifted 2×2×2 mesh, with the ions' part from the harmonic modes at Γ. One soft mode can dominate that part in a cell.", "known_error": "These weren't themselves checked against measurements. In 356 oxide cells both constants were a median 2% above those of a method in VASP, whose static constant erred by about 25% against measured oxides. That one was 1.6 to 1.8 times too high for five of nine films with much La or Zr, and only 0.4 to 0.6 of the four highest measured constants, those of Nb₂O₅, SrTa₂O₆, LaLuO₃ and a bismuth borate.", "electronic_dielectric_constant": 2.15, "static_dielectric_constant": 3.91, "mean_born_charges_e": {"Al": 2.62, "B": 2.13, "O": -1.58, "Si": 3.16}}, "notes_on_the_results": {"caution": ["In this cell, as last relaxed in r²SCAN+rVV10 by our DFT code, boron has only two neighbours within 2 Å at 1 of 7 sites. The learned potential's fast quench often leaves such atoms, which a real glass needn't have. In r²SCAN+rVV10, cells with them typically have a harmonic mode at 1,800 to 2,100 cm⁻¹, which cells without them lack."]}, "run_times": ["r²SCAN+rVV10 relaxation, perturbation theory with a field and Allen–Feldman sums in our DFT code (102 atoms): 464 s on 16 vCPUs (AMD EPYC)."]}